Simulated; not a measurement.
{"title": "Selective deposition: binding and first reactions of MoCl₅ [molybdenum pentachloride] on 4H-SiC(0001), with one OH on each top Si atom", "notation": "A star marks what is bound to the surface.", "series": [{"series": "Selective deposition: MoCl₅ [molybdenum pentachloride] on each surface", "what_changes": "the surface"}, {"series": "Selective deposition: each precursor on 4H-SiC(0001), with one OH on each top Si atom", "what_changes": "the precursor"}], "method": {"slab": "The slab was cut from the bulk crystal, with 4 bilayers and an H-capped back. The lowest bilayer and its H are held. The best arrangements from annealing with the learned potential PET-MAD-S were at most 0.01 eV lower in DFT. For this record DFT relaxed all but the 36 held atoms of the slab's 132 (Si₄₈C₄₈H₂₄O₁₂), in a periodic cell of 10.65 by 10.65 Å at 120° (0.98 nm²) that is 30 Å high.", "dft": "Plane-wave PAW DFT, with a cutoff of 540 eV (around which the plane waves fade out), the Γ point alone, Gaussian smearing of 0.01 eV and a dipole correction. Each gas is one molecule in a box, at the same cutoff. Structures were converged on r²SCAN+rVV10's own forces, to 0.03 eV/Å unless a doubt says otherwise, by our optimiser, in which a learned potential only chooses the next point. Each energy is then a single point with a search for lower electronic states, magnetic ones included. The values in HSE06-D3(BJ), optB88-vdW and rev-vdW-DF2 are such single points on r²SCAN+rVV10's structures, and not those methods' own minima or saddles. ωB97M-V was run only where r²SCAN+rVV10 gives the slab a gap of over 1.2 eV in all the states concerned.", "search_for_poses": "Poses of the whole molecule were proposed by the learned potential PET-MAD-S 1.6.0 and another learned potential, from 208 starts and by brief heating. DFT relaxed 6 of the lowest. The bound state is the lowest that stayed whole, of those and of the reactions' own starts, and a lower one may exist.", "search_for_reactions": "The sorts of reaction were chosen by rule, from the molecule's groups and the face's sites. Each was searched with the potential PET-MAD (PET-MAD-S 1.6, learned from r²SCAN without spin), with D3(BJ) added, from many docked starts at a few sites of each kind and from the lowest poses, by climbing from half-made bonds and by driving them. A second search with a learned potential proposed further paths. DFT followed the likeliest paths of the likeliest sorts, going by their tops and by how firmly their products are held. A product is its own path's, and a lower one may lie at another site. No barrier was searched for between the gas, the bound state and a path's own start. A lower path, or another reaction altogether, may exist.", "warnings": "The optimiser's points go through the program's interface for dynamics, which can warn of a trajectory's energy whenever the search jumps to an unrelated structure. A real change of electronic state at a given structure shows against its single point, and is then listed as a doubt.", "states": "All of these are r²SCAN+rVV10's, unless a key names another method. An atom's number is its place in the cell, and a bonded neighbour is any atom within about 1.3 times the sum of the covalent radii, which at a saddle can be a mere contact. Energies count from the surface before the step, with any arriving gas far away. An imaginary wavenumber is from DFT's curvature along a direction that the optimiser's model gave, so its size is a lower limit. Atoms' moments are Hirshfeld's. A slab's gap and edges are those of the whole thin slab at its k-points, surface states and underside included, so they aren't the material's own. Where a molecule has no bound empty level, its LUMO is a state of its box. The dipole is the whole cell's, and is positive where its positive end is on top. Lists of vibrations hold the other atoms still, and so can give a smaller imaginary one. Positions are those of the molecule and the atoms that hold it, with the vacuum along +z."}, "known_errors": ["This method's transition states missed our check against measurements: r²SCAN+rVV10 put 18 of 19, mostly of small molecules on silicon and metals, lower against the gas than experiments do, and was off by 0.38 eV on average (76% of their mean size, or 3.7 decades in a rate at 250 °C), and rev-vdW-DF2 by 0.30 eV (59%). A second check judged r²SCAN+rVV10's mean errors by pass marks that we fixed beforehand. Its measurements are mostly of small molecules, and its desorptions mostly of weakly bound ones, near 200 K. The 55 free-energy barriers to desorption from metals were 22% off, mostly too high, which passes, but is no better than guessing one value for all (rev-vdW-DF2 was 30% off, mostly too low, and misses). Without Au and Ag r²SCAN+rVV10's error is 32%, which would miss. The 31 on bare oxides and graphite were 18% off, which passes (rev-vdW-DF2 was 29% off, and misses). The 20 prefactors of desorption were 1.5 decades off, mostly too high, which only just passes, but is no better than guessing one value for all. The 16 free-energy barriers to a first reaction on metals were 26% off, mostly too low, which misses (rev-vdW-DF2 was 26% off, mostly too low, and misses). The 14 free-energy barriers to a layer's decomposition on metals were 51% off, mostly too high, which misses, and is no better than guessing one value for all (rev-vdW-DF2 was 50% off, and misses). The worst was four times too high, in a perfect layer that left its fragments no free site, and 3 more layers gave no value. The 10 chances that a precursor reacts at a collision were 4.2 decades off, too high in 8, which misses, and is no better than guessing one value for all (rev-vdW-DF2 was 4.0 decades off, too high in 8, and misses). About half of those references are our estimates from the dose that saturates a face, whereas the calculation is for its best site. The 12 chances that H₂ or CH₄ reacts at a collision with a metal were 1.6 decades off, too high in 12, which passes (rev-vdW-DF2 was 1.0 decades off, too high in 10, and passes). The 43 full layers' densities were 27% off, which misses. On metals the outcome was right for 42 of 43 molecules that react on heating, and 18 of 27 that leave whole, which misses. Another 5 of its slowest cases hadn't ended. No rate was checked for a precursor of Mo, Ru or Hf, on a native oxide, or for any precursor on a layer.", "In r²SCAN+rVV10, 39 bound states moved by 0.02 eV on average (1% of the binding), and by 0.2 eV at most. The tops of 34 fastest reactions moved by 0.11 eV (11% of the barrier): four were lower by 0.1 to 0.5 eV, and three were higher, the worst by 0.8 and 1.2 eV. Once a slower reaction's top fell by 0.5 eV, which made it the fastest. Both searches share their potentials and their rules for sites, so they can miss the same path.", "Outside the rates, energies are electronic ones, extrapolated to no smearing, with no zero-point, thermal or entropy terms and no spin–orbit coupling. They hold for this slab and coverage, and the slab's size wasn't varied for this case.", "The face is one ideal slab, without steps, defects or impurities other than any that its description names, and it carries one such molecule in each cell.", "These are calculated steps on ideal slabs, and no forecast of whether or where a film grows, even where the methods agree. A rule that we built on such steps called 22 of 50 published cases of selective deposition rightly (44%), where always saying “no selectivity” gets 25."], "doubts": ["The full, ordered layer is an idealised ending. It ends on a hexagonally stacked bilayer, which is one of this polytype's two sorts of terrace."], "binding": {"value": {"quantity": "adsorption energy, which is negative where it binds. With its sign turned it's the barrier to desorption, if none lies in the way of adsorption", "eV": {"r²SCAN+rVV10": -0.49, "HSE06-D3(BJ)": -0.61, "optB88-vdW": -0.6, "rev-vdW-DF2": -0.39}, "agreement": "The slab's 4 methods with dispersion agree on the sign, and span 0.22 eV, or 45% of r²SCAN+rVV10's value."}, "relaxed_poses_above_the_lowest_in_r²SCAN+rVV10_eV": "0.00, 0.00, 0.01, 0.01, 0.01, 0.03. These are the relaxations' own energies, before any search for a lower magnetic state.", "held_by": "no bond or hydrogen bond, going by distances", "shortest_distances_Å": {"its Cl to the face's H": 2.7}, "states": {"the surface alone": {"bonded_neighbours_Å": {"H116": "O115 0.97", "H118": "O117 0.97"}, "bader_charges_e": {"H116": 0.63, "H118": 0.63}, "gap_eV": {"r²SCAN+rVV10": 2.78, "HSE06-D3(BJ)": 3.37}, "band_edges_from_the_vacuum_eV": {"r²SCAN+rVV10": {"highest_filled": -5.78, "lowest_empty": -3.0}, "HSE06-D3(BJ)": {"highest_filled": -6.28, "lowest_empty": -2.91}}, "dipole_e_Å": -0.86}, "the free molecule": {"bonded_neighbours_Å": {"Mo133": "Cl138 2.22, Cl137 2.24, Cl134 2.24, Cl136 2.31, Cl135 2.31", "Cl134": "Mo133 2.24", "Cl137": "Mo133 2.24"}, "bader_charges_e": {"Mo133": 2.08, "Cl134": -0.39, "Cl137": -0.39}, "moments_muB": {"molecule": 1.0, "Mo133": 0.79}, "homo_lumo_gap_eV": {"r²SCAN+rVV10": 0.49, "HSE06-D3(BJ)": 1.66}}, "the bound molecule": {"bonded_neighbours_Å": {"H116": "O115 0.97", "H118": "O117 0.97", "Mo133": "Cl138 2.19, Cl136 2.28, Cl135 2.28, Cl137 2.28, Cl134 2.28", "Cl134": "Mo133 2.28", "Cl137": "Mo133 2.28"}, "bader_charges_e": {"H116": 0.62, "H118": 0.62, "Mo133": 2.06, "Cl134": -0.42, "Cl137": -0.42, "sum over the atoms from the gas": 0.01}, "moments_muB": {"cell": 1.01, "Mo133": 0.82}, "gap_eV": {"r²SCAN+rVV10": 0.04, "HSE06-D3(BJ)": 0.78}, "dipole_e_Å": -0.58}}, "vibrations": {"method": "r²SCAN+rVV10, harmonic, with imaginary wavenumbers written as negative", "moving_atoms": "Cl5Mo", "zero_point_energy_less_the_reactants_eV": 0.02, "wavenumbers_per_cm": [467, 400, 399, 376, 317, 209, 177, 177, 152, 125, 124, 47, 47, 42, 40, 22, 16, 9]}, "positions_Å": "O115 0.11 2.96 16.91; H116 -0.65 2.51 17.30; O117 0.14 6.07 16.91; H118 -0.68 5.79 17.35; Mo133 -1.48 3.99 20.50; Cl134 -1.02 1.84 19.90; Cl135 -3.62 3.52 19.84; Cl136 0.67 4.43 19.88; Cl137 -1.93 6.12 19.83; Cl138 -1.51 4.02 22.69"}, "reactions": [{"sort": "exchange of its Cl with the face's O–H", "equation": "O–H* + MoCl₅ → O–MoCl₄* + HCl", "outcome": "DFT joined no sound path from the reactants to the product. A proposed top converged to a saddle, which wasn't followed down, and is given as an approximate top. The products, and any doubts or notes on a saddle, are those of another path, which began past a higher top.", "doubts": ["Some of these results are doubtful; see the notes after them."], "clusters": "A value “on a cluster” is the slab's in HSE06-D3(BJ), plus the named method's less HSE06-D3(BJ)'s on CH8Cl5MoO2Si2, which is cut from each structure around the reacting atoms, with H on its 6 cut bonds. A gas is its own cluster. Those runs are the DFT code's, all-electron and scalar-relativistic, with the functionals in x2c-TZVPPall with added diffuse functions, and with no counterpoise correction. CCSD(T) is on restricted Hartree–Fock orbitals, with a frozen core and frozen natural orbitals, in x2c-TZVPPall, and MP2 adds the step to x2c-QZVPPall with diffuse functions, without extrapolating. Whatever the cluster leaves out, such as most of a molecule's binding by dispersion, stays the hybrid's. As a test of the cut, the change from r²SCAN+rVV10 to HSE06-D3(BJ) in the barrier differs by 0.03 eV between cluster and slab, or 9% of that value.", "values": [{"quantity": "barrier, from the bound molecule to the approximate top", "eV": {"r²SCAN+rVV10": 0.94, "HSE06-D3(BJ)": 0.99, "optB88-vdW": 0.92, "rev-vdW-DF2": 0.91}, "agreement": "The slab's 4 methods with dispersion span 0.08 eV, or 9% of r²SCAN+rVV10's value."}, {"quantity": "energy of the approximate top, from the reactants apart", "eV": {"r²SCAN+rVV10": 0.45, "HSE06-D3(BJ)": 0.38, "optB88-vdW": 0.33, "rev-vdW-DF2": 0.52}, "agreement": "The slab's 4 methods with dispersion agree on the sign, and span 0.19 eV, or 42% of r²SCAN+rVV10's value."}, {"quantity": "reaction energy with all the products on the surface, from the reactants apart", "eV": {"r²SCAN+rVV10": -0.51, "CCSD(T) on a cluster": -0.84, "HSE06-D3(BJ)": -0.74, "optB88-vdW": -0.59, "rev-vdW-DF2": -0.31, "ωB97M-V on a cluster": -0.83}, "agreement": "The slab's 4 methods with dispersion agree on the sign, and span 0.43 eV, or 84% of r²SCAN+rVV10's value."}, {"quantity": "reaction energy with the by-product in the gas, from the reactants apart", "eV": {"r²SCAN+rVV10": -0.18, "CCSD(T) on a cluster": -0.53, "HSE06-D3(BJ)": -0.41, "optB88-vdW": -0.23, "rev-vdW-DF2": -0.02, "ωB97M-V on a cluster": -0.52}, "agreement": "The slab's 4 methods with dispersion agree on the sign, and span 0.39 eV, or 217% of r²SCAN+rVV10's value."}, {"quantity": "desorption energy of the by-product, which includes the surface's relaxation afterwards, with no barrier searched for", "eV": {"r²SCAN+rVV10": 0.33, "CCSD(T) on a cluster": 0.3, "HSE06-D3(BJ)": 0.33, "optB88-vdW": 0.36, "rev-vdW-DF2": 0.29, "ωB97M-V on a cluster": 0.3}, "agreement": "The slab's 4 methods with dispersion agree on the sign, and span 0.07 eV, or 21% of r²SCAN+rVV10's value."}], "states": [{"state": "the approximate top", "lengths_Å": {"H132–Cl135": 3.21, "Mo133–O113": 2.22, "O131–H132": 0.99, "H114–O131": 1.08, "Mo133–Cl135": 2.35, "O113–H114": 1.47}, "bonded_neighbours_Å": {"O113": "Si87 1.70, Mo133 2.22", "H114": "O131 1.08", "O131": "H132 0.99, H114 1.08, Si96 1.74", "H132": "O131 0.99", "Mo133": "O113 2.22, Cl137 2.27, Cl138 2.28, Cl136 2.33, Cl134 2.34, Cl135 2.35", "Cl135": "Mo133 2.35"}, "bader_charges_e": {"O113": -1.46, "H114": 0.65, "O131": -1.41, "H132": 0.68, "Mo133": 2.19, "Cl135": -0.5}, "moments_muB": {"cell": 1.0, "Mo133": 0.82}, "gap_eV": {"r²SCAN+rVV10": 0.52, "HSE06-D3(BJ)": 1.4}, "dipole_e_Å": -1.48}, {"state": "the path's end", "is": "a minimum", "energy_eV": -0.51, "lengths_Å": {"H124–Cl135": 1.3, "Mo133–O113": 1.81, "O123–H124": 3.11, "H114–O123": 0.97, "Mo133–Cl135": 5.08, "O113–H114": 3.73}, "bonded_neighbours_Å": {"O113": "Si87 1.71, Mo133 1.81", "H114": "O123 0.97", "O123": "H114 0.97, Si92 1.64", "H124": "Cl135 1.30", "Mo133": "O113 1.81, Cl137 2.29, Cl136 2.31, Cl138 2.33, Cl134 2.36", "Cl135": "H124 1.30"}, "bader_charges_e": {"O113": -1.25, "H114": 0.63, "O123": -1.47, "H124": 0.33, "Mo133": 2.24, "Cl135": -0.34}, "moments_muB": {"cell": 1.0, "Mo133": 0.83}, "gap_eV": {"r²SCAN+rVV10": 1.39, "HSE06-D3(BJ)": 2.2}, "dipole_e_Å": -1.46}, {"state": "the surface after the step", "is": "a minimum", "lengths_Å": {"Mo133–O113": 1.81, "H114–O123": 0.97, "O113–H114": 3.71}, "bonded_neighbours_Å": {"O113": "Si87 1.71, Mo133 1.81", "H114": "O123 0.97", "O123": "H114 0.97, Si92 1.64", "Mo133": "O113 1.81, Cl137 2.29, Cl136 2.32, Cl134 2.33, Cl138 2.34"}, "bader_charges_e": {"O113": -1.25, "H114": 0.63, "O123": -1.47, "Mo133": 2.23}, "moments_muB": {"cell": 1.0, "Mo133": 0.83}, "gap_eV": {"r²SCAN+rVV10": 1.44, "HSE06-D3(BJ)": 2.24}, "band_edges_from_the_vacuum_eV": {"r²SCAN+rVV10": {"highest_filled": -6.8, "lowest_empty": -5.36}, "HSE06-D3(BJ)": {"highest_filled": -7.27, "lowest_empty": -5.04}}, "dipole_e_Å": -1.41}], "vibrations_at_its_top": {"method": "r²SCAN+rVV10, harmonic, with imaginary wavenumbers written as negative", "moving_atoms": "H4Cl5MoO2", "zero_point_energy_less_the_reactants_eV": -0.07, "wavenumbers_per_cm": [3412, 3375, 3320, 1908, 1442, 1199, 952, 892, 841, 709, 595, 585, 539, 486, 389, 370, 351, 324, 317, 284, 274, 253, 223, 205, 196, 177, 157, 143, 138, 124, 96, 85, 58, 38, 32, -179]}, "positions_Å": {"the approximate top": "Si87 -5.36 9.25 15.45; Si96 -7.99 10.74 15.14; O113 -5.63 9.44 17.11; H114 -6.98 10.02 17.10; O123 -7.99 7.58 16.85; H124 -8.79 7.19 17.24; O131 -7.91 10.51 16.86; H132 -8.70 10.06 17.24; Mo133 -5.51 9.53 19.33; Cl134 -3.61 10.89 19.41; Cl135 -6.77 11.51 19.36; Cl136 -4.21 7.60 19.36; Cl137 -5.42 9.56 21.60; Cl138 -7.44 8.33 19.46", "the surface after the step": "Si87 -5.35 9.24 15.25; Si96 -7.99 10.75 15.26; O113 -5.46 9.31 16.96; H114 -8.62 7.42 17.40; O123 -7.82 7.59 16.89; O131 -7.87 10.69 16.90; H132 -8.69 10.48 17.38; Mo133 -6.01 9.60 18.66; Cl134 -8.14 9.10 19.49; Cl136 -3.96 10.22 19.53; Cl137 -5.49 7.59 19.62; Cl138 -6.61 11.70 19.48"}, "notes_on_the_results": {"doubts": ["Its saddle is DFT's version of a proposed path's top, and wasn't joined to the reactants and the product, so a higher one may lie on the way."]}}], "rates": {"about": "Rates are by transition-state theory, from each named method's energies on r²SCAN+rVV10's structures, with a value for each temperature. The spread is the range of the methods' logarithms. rev-vdW-DF2 and optB88-vdW are close kin, so their agreement shows little. Gases are ideal, with their translation, rigid rotation, symmetry number and spin. Calculated vibrations are r²SCAN+rVV10's harmonic ones, of the whole molecule and of the surface's light atoms that it engages. A small imaginary one counts as real, and any under 50 cm⁻¹ is raised to that. Every site is taken to cover 0.2 nm², to match the calculated one, to ignore its neighbours and to trap each molecule that strikes it while it's empty. Desorption follows from that by detailed balance. “At once” marks a constant over kT/h, about 10¹³ s⁻¹, where this theory fails and no spread is given. A reaction's rate is how fast an unreacted site is converted for good, if that were its only reaction. A product can fall back until its by-product leaves, or until a further step uses it up, which is assumed to take a second. Only the time that a site spends unreacted is counted, so a rate can exceed that step's. The rate includes the wait for a molecule, so it can't exceed the collisions, and methods that all reach that limit may still differ on the barrier. Tunnelling, other conformers and a weakly bound molecule's free gliding are left out, so the spread isn't the whole error. These are single steps on an ideal face, and not rates of growth.", "celsius": [150, 250, 350, 450], "gas_pressure_Pa": 10, "log10_collisions_with_a_site_per_second": [4.2, 4.1, 4.1, 4.1], "the_whole_molecule": {"vibrations": "calculated", "entropy_of_adsorption_J_per_mol_K_at_250_C_and_1_bar": -170, "desorption": {"log10_rate_constant_per_second": {"r²SCAN+rVV10": [12.3, "at once", "at once", "at once"], "rev-vdW-DF2": ["at once", "at once", "at once", "at once"], "optB88-vdW": [11.0, 12.1, 12.9, "at once"], "HSE06-D3(BJ)": [10.9, 12.0, 12.8, "at once"]}}, "log10_share_of_sites_taken_if_it_did_not_react": {"r²SCAN+rVV10": [-8.1, -9.0, -9.6, -10.0], "rev-vdW-DF2": [-9.3, -10.0, -10.5, -10.8], "optB88-vdW": [-6.8, -8.0, -8.8, -9.3], "HSE06-D3(BJ)": [-6.7, -7.9, -8.7, -9.2], "spread": [2.6, 2.1, 1.8, 1.6]}}, "reactions": [{"equation": "O–H* + MoCl₅ → O–MoCl₄* + HCl", "note": "An approximate top stands in for its transition state, so its rate is rough.", "vibrations": "calculated", "over_its_transition_state_from_the_bound_molecule": {"log10_prefactor_per_second_at_250_C": 10.8, "arrhenius_activation_energy_eV_at_250_C": {"r²SCAN+rVV10": 0.82, "rev-vdW-DF2": 0.8, "optB88-vdW": 0.81, "HSE06-D3(BJ)": 0.87}, "log10_rate_constant_per_second": {"r²SCAN+rVV10": [1.0, 2.9, 4.1, 5.1], "rev-vdW-DF2": [1.3, 3.1, 4.4, 5.3], "optB88-vdW": [1.1, 3.0, 4.2, 5.1], "HSE06-D3(BJ)": [0.4, 2.4, 3.7, 4.7], "spread": [0.9, 0.7, 0.7, 0.6]}}, "log10_reverse_rate_constant_per_second": {"r²SCAN+rVV10": [-0.3, 1.8, 3.2, 4.2], "rev-vdW-DF2": [1.1, 2.9, 4.2, 5.1], "optB88-vdW": [0.1, 2.1, 3.5, 4.5], "HSE06-D3(BJ)": [-2.3, 0.2, 1.8, 3.0], "spread": [3.4, 2.7, 2.4, 2.1]}, "desorption_of_its_by_product": {"log10_prefactor_per_second_at_250_C": 14.3, "arrhenius_activation_energy_eV_at_250_C": {"r²SCAN+rVV10": 0.25, "rev-vdW-DF2": 0.21, "optB88-vdW": 0.28, "HSE06-D3(BJ)": 0.25}, "log10_rate_constant_per_second": {"r²SCAN+rVV10": [11.4, 11.9, 12.3, 12.6], "rev-vdW-DF2": [11.8, 12.3, 12.6, 12.9], "optB88-vdW": [11.0, 11.7, 12.1, 12.4], "HSE06-D3(BJ)": [11.3, 11.9, 12.3, 12.6], "spread": [0.8, 0.6, 0.5, 0.5]}}, "log10_chance_that_a_colliding_molecule_reacts_before_it_leaves": {"r²SCAN+rVV10": [-11.3, -10.3, -9.6, -9.0], "rev-vdW-DF2": [-12.2, -11.0, -10.2, -9.6], "optB88-vdW": [-9.9, -9.1, -8.6, -8.2], "HSE06-D3(BJ)": [-10.5, -9.7, -9.1, -8.6], "spread": [2.3, 1.9, 1.6, 1.4]}, "log10_rate_per_site_per_second": {"r²SCAN+rVV10": [-7.1, -6.1, -5.5, -5.0], "rev-vdW-DF2": [-8.0, -6.9, -6.1, -5.5], "optB88-vdW": [-5.7, -5.0, -4.5, -4.1], "HSE06-D3(BJ)": [-6.3, -5.5, -4.9, -4.5], "spread": [2.3, 1.9, 1.6, 1.4]}}]}, "run_times": ["placing of the adsorbate's starts, by geometry alone: 3 s on 4 vCPUs (AMD EPYC).", "relaxations with a learned potential, and not DFT, 2 runs (138 atoms): 1 to 29 s each on one shared H100.", "anneals by molecular dynamics, and relaxations with a learned potential, and not DFT, 2 runs (136 to 138 atoms): 16 to 71 s each on one shared H100.", "search for poses with the learned potential PET-MAD-S 1.6.0 and D3 (138 atoms): 1,021 s on 16 vCPUs (Intel Xeon).", "r²SCAN+rVV10 relaxation, with the learned potential PET-MAD choosing the steps, 11 runs (132 to 138 atoms): 30 to 1,974 s each on 16 vCPUs (AMD EPYC, Intel Xeon).", "r²SCAN+rVV10 single point, with a search for lower electronic states, 10 runs (132 to 138 atoms): 41 to 312 s each on 16 vCPUs (AMD EPYC, Intel Xeon).", "r²SCAN+rVV10 relaxation of a molecule in the DFT code, with the learned potential PET-MAD choosing the steps, 2 runs (2 to 6 atoms): 24 to 104 s each on 8 vCPUs (AMD EPYC).", "r²SCAN+rVV10 single point of a molecule in the DFT code, with a search for lower electronic states, 2 runs (2 to 6 atoms): 24 to 59 s each on 8 vCPUs (AMD EPYC).", "search for the step's paths with the learned potential PET-MAD and D3(BJ) (138 atoms): 3,871 s on 16 vCPUs (Intel Xeon).", "first guesses at the step's saddles with the learned potential PET-MAD and D3(BJ) (138 atoms): 455 s on 16 vCPUs (AMD EPYC).", "searches for saddles and their ends with a learned potential, and not DFT, 3 runs (138 atoms): 10 to 254 s each on one shared H100.", "turning groups about their bonds, with no energies: 4 s on 4 vCPUs (AMD EPYC).", "checks of the proposed structures with the learned potential PET-MAD and D3(BJ) (138 atoms): 179 s on 8 vCPUs (AMD EPYC).", "r²SCAN+rVV10 search for saddles and their ends in the DFT code, with the learned potential PET-MAD choosing the steps (138 atoms): 2,755 s on 32 vCPUs (Intel Xeon).", "rev-vdW-DF2 single point of a molecule in the DFT code, with a search for lower electronic states, 2 runs (2 to 6 atoms): 20 to 35 s each on 8 vCPUs (AMD EPYC, Intel Xeon).", "optB88-vdW single point of a molecule in the DFT code, with a search for lower electronic states, 2 runs (2 to 6 atoms): 18 to 36 s each on 8 vCPUs (AMD EPYC, Intel Xeon).", "HSE06-D3(BJ) single point of a molecule in the DFT code, with a search for lower electronic states (6 atoms): 16 s on one H200.", "HSE06-D3(BJ) single point of a molecule in the DFT code, with a search for lower electronic states (2 atoms): 16 s on 8 vCPUs (Intel Xeon).", "rev-vdW-DF2 single point, with a search for lower electronic states, 3 runs (132 to 138 atoms): 40 to 192 s each on 16 vCPUs (AMD EPYC, Intel Xeon).", "optB88-vdW single point, with a search for lower electronic states, 3 runs (132 to 138 atoms): 50 to 204 s each on 16 vCPUs (AMD EPYC, Intel Xeon).", "HSE06-D3(BJ) single point, with a search for lower electronic states, 3 runs (132 to 138 atoms): 414 to 911 s each on 16 vCPUs (Intel Xeon).", "rev-vdW-DF2 single points on 4 structures in the DFT code, with a search for lower electronic states (138 atoms): 648 s on 16 vCPUs (Intel Xeon).", "optB88-vdW single points on 4 structures in the DFT code, with a search for lower electronic states (138 atoms): 279 s on 16 vCPUs (AMD EPYC).", "HSE06-D3(BJ) single points on 4 structures in the DFT code, with a search for lower electronic states (138 atoms): 2,666 s on 16 vCPUs (Intel Xeon).", "r²SCAN+rVV10 force constants by finite differences in the DFT code, 8 runs (132 to 138 atoms): 151 to 3,362 s each on 16 vCPUs (AMD EPYC, Intel Xeon).", "r²SCAN+rVV10 force constants by finite differences in the DFT code, 2 runs (2 to 6 atoms): 90 to 446 s each on 8 vCPUs (AMD EPYC, Intel Xeon).", "single points of a molecule or a capped cluster in HSE06-D3(BJ), ωB97M-V, r²SCAN+rVV10, in a triple-zeta basis, in the DFT code, 7 runs (2 to 19 atoms): 7 to 296 s each on 8 vCPUs (AMD EPYC, Intel Xeon).", "CCSD(T) of a molecule or a capped cluster in a triple-zeta basis, with MP2 in a quadruple-zeta one, in the DFT code, 2 runs (2 to 13 atoms): 8 to 153 s each on 8 vCPUs (Intel Xeon).", "CCSD(T) of a molecule or a capped cluster in a triple-zeta basis, with MP2 in a quadruple-zeta one, in the DFT code (6 atoms): 642 s on 16 vCPUs (AMD EPYC).", "CCSD(T) of a molecule or a capped cluster in a triple-zeta basis, with MP2 in a quadruple-zeta one, in the DFT code, 4 runs (17 to 19 atoms): 622 to 5,269 s each on 32 vCPUs (AMD EPYC)."]}